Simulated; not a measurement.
{"formula": "MnSO3", "space_group": "P2_1/c", "property": "relaxed structure and formation energy", "method": {"name": "r²SCAN+U (U = 1.7 eV on Mn)", "program": "dft", "known_error": "On oxides and halides with a U in our tests, it missed measured formation enthalpies by 0.03 eV per atom and volumes by 1% on average. Its competing phases and elements may have used any of our builds. Put on one zero, their energies agreed within 0.13 meV per atom in nine of ten, but about one magnetic run in fifty ended in another state."}, "notes": ["A learned potential took the relaxation's first steps, and DFT finished it. No distortion of lower symmetry was looked for, except any that an order of spins or orbitals brings, so the crystal may be unstable against one.", "The hull is built from a list of measured and predicted phases of these elements, in the same method. Most of those were relaxed by a learned potential and then loosely by DFT, which in a few left the potential's cell as it was.", "The energies of the metals with a U, and of O₂, F₂ and Cl₂, each have a shift that is fitted to measured formation enthalpies.", "A label such as Mn1 counts that element's sites, in the structure's order.", "The formation energy is relative to Mn's fitted energy, orthorhombic S₈ and O₂'s fitted energy.", "Its gap is called direct or indirect in the zone of the magnetic cell, which is twice as large as the crystal's primitive cell and folds its bands.", "In our tests on oxides of divalent Mn or Ni, the gap in r²SCAN with a U was mostly too narrow, by up to 1.8 eV.", "r²SCAN+U can choose the wrong magnetic order, or give one to a crystal that really has none."], "structure": {"cell": {"a": 5.439, "b": 12.251, "c": 8.271, "beta": 100.74}, "sites": [["Mn", "4e", 0.1136, 0.2452, 0.1551], ["Mn", "4e", 0.3308, 0.5784, 0.1167], ["S", "4e", 0.0833, 0.5206, 0.7435], ["S", "4e", 0.4821, 0.6752, 0.5121], ["O", "4e", 0.0276, 0.5955, 0.2602], ["O", "4e", 0.0948, 0.079, 0.6578], ["O", "4e", 0.2683, 0.7396, -0.002], ["O", "4e", 0.2777, 0.2413, 0.9213], ["O", "4e", 0.3308, 0.5166, 0.8686], ["O", "4e", 0.4732, 0.1588, 0.1653]], "relaxed_in": "r²SCAN+U (U = 1.7 eV on Mn)", "before_relaxation": {"source": "a measured one from the Crystallography Open Database", "space_group": "P2_1/c", "cell": {"a": 5.419, "b": 12.199, "c": 8.227, "beta": 100.26}, "sites": [["Mn", "4e", 0.1188, 0.2445, 0.1536], ["Mn", "4e", 0.3292, 0.5791, 0.1171], ["S", "4e", 0.0873, 0.5217, 0.7432], ["S", "4e", 0.4758, 0.6743, 0.5159], ["O", "4e", 0.0222, 0.5947, 0.2608], ["O", "4e", 0.0922, 0.0797, 0.658], ["O", "4e", 0.2605, 0.7418, 0.0019], ["O", "4e", 0.2865, 0.2422, 0.9197], ["O", "4e", 0.3332, 0.5177, 0.8674], ["O", "4e", 0.4776, 0.1563, 0.1607]]}}, "values": {"formation_energy_eV_per_atom": -1.681, "energy_above_hull_meV_per_atom": 93, "band_gap_eV": 4.54, "gap_is_direct": true, "least_direct_gap_eV": 4.54, "density_g_per_cm3": 3.31, "volume_Å3_per_atom": 13.54, "magnetic_order": "antiferromagnetic", "kind_of_order_is_decided_in_this_method": true, "net_moment_μB_per_formula_unit": 0.0, "dimensions_of_bonding": 3, "is_polar": false, "nearest_neighbours_Å": {"S–O": 1.54, "Mn–O": 2.15}, "neighbours": {"Mn1 and Mn2": "6 O at 2.15 to 2.38 Å [distorted MnO₆ trigonal prism; more O from 2.93 Å]", "S1 and S2": "3 O at 1.54 to 1.55 Å", "O1, O2, O3, O4, O5 and O6": "1 S at 1.54 to 1.55 Å and 2 Mn at 2.15 to 2.38 Å"}, "shortest_distances_of_other_pairs_Å": {"Mn–Mn": 3.48}, "lowest_mixture_of_other_formulas": [{"formula": "MnSO4", "space_group": "Cmcm", "share_of_atoms": 0.9, "formation_energy_eV_per_atom": -1.848, "structure_is_from": "the Materials Project"}, {"formula": "MnS", "space_group": "F-43m", "share_of_atoms": 0.1, "formation_energy_eV_per_atom": -1.114, "structure_is_from": "the Materials Project"}], "energy_above_that_mixture_meV_per_atom": 93}, "measured": ["Measured at an unlisted temperature: a = 5.419 Å, b = 12.199 Å, c = 8.227 Å and β = 100.26° (Magnusson et al., Acta Crystallographica B 37, 1108, 1981; COD 2107074). The relaxed volume is 1.2% larger. In the measured cell, the relaxed fractional coordinates put every atom within 0.07 Å of its measured place.", "Measured on MnSO3 (phase not stated): density 4 g/cm³ (298 K).", "Measured: volume 13.38 Å³/atom (diffraction)."], "notes_on_the_results": {"notes": ["Through its 6 O, Mn1 shares an edge with 1 S, and corners with 6 Mn (Mn–O–Mn 112 to 141°) and 4 S. Through its 6 O, Mn2 shares edges with 1 Mn and 1 S, and corners with 4 Mn (Mn–O–Mn 112 to 141°) and 4 S. Through its 3 O, each S shares an edge with 1 Mn, and corners with 4 Mn.", "The MnS in the mixture lies 29 meV per atom below its usual form, which is in space group Fm-3m (COD 9008675).", "Another structure of this formula, a measured one (COD 2106384) in space group R-3, lies 3 meV per atom below the crystal, which counts as a tie, and its volume is about 4% smaller.", "The relaxed crystal is itself among the listed phases, one from the Materials Project, and the Materials Project or the COD lists a sample in its space group.", "Occupations of the d shells' natural orbitals, out of 1 for each spin, with U = 1.7 eV on Mn: Mn1, majority 1.00 × 3, 0.99 × 2 and minority 0.08, 0.06, 0.04, 0.03, 0.02; Mn2, majority 1.00 × 3, 0.99 × 2 and minority 0.08, 0.06, 0.04, 0.03, 0.02."]}, "run_times": {"relaxation_and_ground_state": ["The learned potential PET-OMat, first guess at the structure, which DFT may not use (40 atoms): 20 s on 4 vCPUs (AMD EPYC).", "r²SCAN+U single point, 58 runs (spin-polarised): from 12 s (40 atoms, 24 k-points, light settings) to 82 s (40 atoms, 80 k-points) on 16 vCPUs, summing to 26 min.", "r²SCAN+U relaxation (40 atoms, 24 k-points, spin-polarised, 6 steps): 36 s on 16 vCPUs (AMD EPYC).", "r²SCAN+U single point with band energies, 3 runs (80 atoms, 40 k-points, spin-polarised): from 82 s (bands at 11 k-points) to 3.2 min (bands at 38 k-points) on 16 vCPUs (AMD EPYC), summing to 6.2 min.", "Together these used 8.8 vCPU-hours."]}}